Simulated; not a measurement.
{"formula": "C16H12I2MnN8", "space_group": "C2/c", "property": "magnetic ordering temperature, exchange couplings and magnons", "method": {"name": "r²SCAN+rVV10 fit to collinear orders' energies, with a classical Monte Carlo", "program": "The DFT code and UppASD 6.0.2", "known_error": "On insulators in our tests, it came within a quarter of the measured ordering temperature for 8 of 17, and was mostly too high."}, "notes": ["These values belong to the calculated collinear order, which may well not be the real one, and another order would have others.", "The couplings are from the energies of collinear orders, with the relaxed crystal held. 10 runs were made, in cells of up to 156 atoms. The k-meshes have 6 to 12 points.", "The Curie–Weiss temperature is much rougher than an ordering temperature, and can have the wrong sign where couplings compete.", "With the same couplings, quantum spins S would have mean-field and Curie–Weiss temperatures (S + 1)/S times as large as these classical ones.", "For Cr, Mn, Fe and Ni, r²SCAN's couplings are about 1.2 to 2.2 times too strong (judging by Alaei et al., arXiv:2504.15764). Classical spins order too low, which partly hides that in the temperature.", "The values leave out spin–orbit coupling.", "The remaining notes are on the crystal's structure and ground state.", "Without a U, the gap in r²SCAN+rVV10 of a compound with moments on an open d shell can be several times too narrow.", "r²SCAN+rVV10 can choose the wrong magnetic order, or give one to a crystal that really has none."], "caution": "Some of these results are doubtful; see the notes after them.", "values": {"curie_temperature_K": null}, "structure": {"cell": {"a": 8.176, "b": 13.764, "c": 17.197, "beta": 97.85}, "sites": [["Mn", "4e", 0, 0.2051, 0.25], ["C", "8f", 0.0117, 0.358, 0.3852], ["C", "8f", 0.0217, 0.267, 0.5812], ["C", "8f", 0.0623, 0.1897, 0.5357], ["C", "8f", 0.1432, 0.2999, 0.6391], ["C", "8f", 0.1776, 0.4585, 0.0726], ["C", "8f", 0.1794, 0.3147, 0.3971], ["C", "8f", 0.2086, 0.0669, 0.8632], ["C", "8f", 0.2413, 0.366, 0.1885], ["N", "8f", 0.0256, 0.421, 0.0617], ["N", "8f", 0.0901, 0.3275, 0.1779], ["N", "8f", 0.2069, 0.2412, 0.349], ["N", "8f", 0.2116, 0.1493, 0.5457], ["H", "8f", 0.0263, 0.159, 0.0109], ["H", "8f", 0.0988, 0.301, 0.9269], ["H", "8f", 0.0862, 0.0351, 0.8536], ["H", "8f", 0.1218, 0.3593, 0.6781], ["H", "8f", 0.1767, 0.1584, 0.7603], ["H", "8f", 0.2059, 0.4895, 0.5287], ["I", "8f", 0.197, 0.0797, 0.1713]], "relaxed_in": "r²SCAN+rVV10", "starting_structure": "a measured one from the Crystallography Open Database"}, "ground_state": {"method": "r²SCAN+rVV10", "program": "dft", "energy_above_hull_meV_per_atom": 232, "magnetic_order": "ferromagnetic", "kind_of_order_is_decided_in_this_method": false}, "notes_on_the_results": {"notes": ["The fit is too poor for any of the figures below to be given as a value. Such a misfit comes from couplings of more than two spins, from orbitals that are filled differently in different orders, or from longer couplings than could be fitted.", "They are fitted to E = −Σ J e·e over pairs of unit vectors, so a positive J favours parallel spins. There are 3 couplings, out to 9.1 Å, which take in those of longer bonds. The fit misses the energies by 0.02 meV per spin, where those energies span 0.23 meV per spin. The spins are Mn 5.0 μB, by the orders' net moments.", "The chief couplings in meV, each with the first atom's number of such neighbours: Mn–Mn −0.04 (4 at 8.00 Å), −0.03 (2 at 8.18 Å), −0.02 (2 at 9.09 Å).", "All of one atom's couplings add up to: Mn −0.26 meV.", "Cooled in UppASD, the model ends in a spiral with a period of about 11 Å, 0.21 meV per spin below this order. In that state the Mn–Mn pairs at 8.00 Å that are parallel in this order have a mean cosine of −0.77, and the Mn–Mn pairs at 9.09 Å that are parallel in this order have a mean cosine of −1.00.", "In a classical Monte Carlo (UppASD) the cooled state orders at 0.34 K, against 0.61 K in mean field. That state isn't the collinear order that was calculated. The order's stiffness depends on distant couplings, which stand in for all longer ones, so the Monte Carlo's figure is rough. The Curie–Weiss temperature is −1.0 K for these classical spins.", "The remaining notes are on the crystal's structure and ground state.", "Its volume ends 5% smaller than in the measured structure from which it began. The calculation leaves out thermal and zero-point expansion.", "The magnetic order is undecided, since the lowest states are too close to rank with confidence. The spins lie 8.0 Å or more apart and hardly couple, so they would be paramagnetic at all but the lowest temperatures."]}, "run_times": {"this_property": ["r²SCAN+rVV10 single point, 10 runs (spin-polarised): from 20 s (78 atoms, 12 k-points) to 76 s (156 atoms, 6 k-points) on 16 vCPUs (Intel Xeon), summing to 7.9 min.", "UppASD, classical Heisenberg Monte Carlo temperature scan with the model's ground state (2 spins and 8 couplings per cell, supercells of some thousands of spins): 24 s on 16 vCPUs (Intel Xeon).", "Together these used 2.2 vCPU-hours."]}}